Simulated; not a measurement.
{"material": "amorphous Zr₉₄Al₆ oxide", "family": "amorphous high-κ oxides", "design": {"base": "Zr", "second": "Al", "second_percent": 6, "third": null, "third_percent": 0, "fourth": null, "fourth_percent": 0, "nitrogen": 0}, "nominal_atomic_percent": {"Al": 2.02, "O": 66.33, "Zr": 31.65}, "method": "One cell of this glass, which learned potentials quenched from the melt and DFT then relaxed. One cell's values scatter about the glass's. Springs kept the hot anions from pairing. So fast a quench leaves more disorder than a real glass has, and the composition may really crystallise or unmix. VASP then calculated the cells in r²SCAN+rVV10 at one k-point, without spin. A cell counts as relaxed if no force is over 0.15 eV/Å. A learned potential proposes how the ions follow a strain or a field, and directions in which it slides are pinned. That can leave one cell's modulus a fifth too high. The moduli are Voigt's averages, an upper bound. Neighbours are counted within 1.32 times the cation's usual distance to its three nearest anions, and their means are over the cations. The mean bond length averages each kind of bond's median. The formation energy is from the elements' crystals and molecules, whose runs had their own cutoff and k-meshes, with no correction. The electrons' responses are plain r²SCAN's. The spectrum is of independent electrons on a finer mesh, with the empty bands raised by HSE06's shift. Tauc's line is fitted where α is 30,000 to 200,000 per cm, and no gap is given where it ends well below the cells' lowest transitions. The index is at 633 nm, from ε∞ in a finite field, with that spectrum's dispersion.", "check_against_measurements": {"summary": "Against measurements on dense films and bulk glasses of oxides and oxynitrides, this method's mean error, and its root-mean-square error in a change, were: density 1% low and 5% (45 cases); Young's modulus 18% low and 21% (29 cases); index 1% high and 3% (34 cases); dielectric constant κ 3% low and 37% (76 cases); Tauc gap 13% low and 23% (31 cases, and 1 with no value). Over amorphous materials of all sorts, they were 1% high and 2% for 50 bond lengths, and 1% high and 13% for 53 coordination numbers. No formation energy or thermal conductivity was compared.", "properties": {"density": {"bar": "met", "least_change_taken_as_resolved": "12%"}, "Young's modulus": {"bar": "missed, with an error in a change of 21% (23% among films), against a bar of 11% and 64% for predicting no change", "least_change_taken_as_resolved": "26%"}, "refractive index": {"bar": "missed, with an error in a change of 4.1% among films, against a bar of 3.5% and 19% for predicting no change", "least_change_taken_as_resolved": "7%"}, "dielectric constant κ": {"bar": "missed, with an error in a change of 37% (45% among films), against a bar of 15% and 90% for predicting no change", "least_change_taken_as_resolved": "57%"}, "Tauc gap": {"bar": "missed, with an error in a change of 23%, against a bar of 9% and 39% for predicting no change", "least_change_taken_as_resolved": "26%"}, "mean bond length": {"bar": "missed, with an error in a change of 2.7% among films, against a bar of 2% and 22% for predicting no change", "least_change_taken_as_resolved": "4%"}, "mean coordination number": {"bar": "missed, with an error in a change of 13% (15% among films), against a bar of 10% and 69% for predicting no change", "least_change_taken_as_resolved": "17%"}}}, "known_limit": "In the comparison with measurements, five of nine films with much La or Zr had a calculated κ of 1.6 to 1.8 times the measured one, though two of LaLuO₃ had a third too little. So a rise in κ that comes from adding either may not be real.", "atoms_in_the_cell": {"Al": 2, "O": 67, "Zr": 32}, "density_g_per_cm3": 5.411, "youngs_modulus_gpa": 146.997, "mean_coordination": 6.353, "mean_bond_length_angstrom": 2.119, "formation_energy_ev_per_atom": -3.642, "static_dielectric_constant": 24.301, "refractive_index": 2.173, "tauc_gap_ev": 5.218, "bulk_modulus_gpa": 110.862, "shear_modulus_gpa": 57.465, "electronic_dielectric_constant": 4.563, "hse06_gap_between_levels_at_gamma_ev": 5.21, "failures": [], "structure_from_the_learned_potential": {"cubic_cell_side_angstrom": 10.753, "positions_angstrom": {"Al": [[2.119, 8.127, 7.129], [9.538, 4.74, 4.557]], "O": [[6.864, 9.958, 7.148], [1.945, 10.237, 2.422], [4.739, 8.647, 8.338], [4.311, 10.334, 4.881], [8.337, 7.658, 6.072], [2.766, 6.579, 7.662], [9.2, 3.103, 0.137], [0.571, 1.889, 8.111], [0.149, 1.505, 5.295], [6.811, 0.871, 1.93], [3.312, 8.177, 5.809], [1.278, 2.592, 0.597], [8.066, 8.417, 9.298], [4.335, 8.62, 2.651], [2.397, 6.594, 4.224], [9.67, 6.173, 8.355], [9.371, 1.433, 2.365], [9.981, 6.372, 4.031], [8.885, 3.908, 3.081], [5.134, 5.662, 4.261], [8.45, 5.81, 0.358], [2.21, 4.585, 6.192], [7.902, 4.895, 5.462], [5.782, 2.375, 6.444], [0.565, 4.263, 3.564], [8.357, 2.22, 5.151], [9.16, 10.067, 4.298], [0.526, 5.038, 1.073], [3.358, 3.362, 4.031], [6.521, 3.433, 1.346], [5.85, 3.135, 3.852], [2.063, 9.725, 7.833], [4.558, 0.611, 8.463], [8.348, 3.76, 8.531], [4.702, 4.696, 7.394], [7.644, 6.901, 3.043], [0.515, 7.49, 6.831], [4.338, 0.963, 2.838], [2.979, 1.906, 6.235], [6.628, 0.611, 4.477], [0.163, 8.068, 9.82], [9.608, 0.366, 10.116], [6.942, 0.361, 10.279], [9.917, 10.059, 7.013], [6.42, 5.859, 9.594], [1.681, 0.04, 10.627], [1.211, 1.867, 3.011], [3.888, 2.958, 1.104], [10.174, 9.853, 1.834], [0.524, 8.478, 3.74], [6.308, 8.678, 4.59], [10.276, 7.36, 1.517], [3.667, 5.864, 10.179], [5.872, 2.917, 9.511], [7.641, 9.092, 1.816], [0.967, 5.023, 9.339], [5.487, 6.994, 6.495], [4.186, 0.302, 0.372], [2.987, 3.114, 9.266], [3.027, 5.338, 1.868], [2.883, 8.467, 10.45], [10.473, 4.262, 6.036], [2.053, 7.704, 1.879], [5.631, 8.282, 0.05], [8.417, 1.495, 7.523], [1.609, 10.221, 5.086], [5.553, 6.055, 1.58]], "Zr": [[5.576, 1.763, 0.404], [3.696, 5.908, 5.678], [9.376, 8.077, 7.656], [10.295, 6.233, 10.354], [3.875, 7.239, 1.029], [8.225, 0.224, 5.906], [0.959, 8.998, 0.684], [3.254, 10.167, 9.481], [1.49, 3.1, 4.99], [7.568, 3.262, 6.705], [4.275, 2.599, 7.95], [9.641, 2.04, 9.097], [0.923, 6.218, 2.834], [0.27, 0.094, 3.638], [6.473, 9.528, 9.199], [7.383, 4.221, 10.257], [5.702, 10.097, 3.105], [7.088, 7.189, 0.985], [6.91, 6.644, 4.933], [9.316, 8.223, 3.213], [2.384, 4.279, 0.016], [4.752, 4.347, 2.566], [10.517, 3.143, 1.877], [0.893, 0.388, 6.836], [5.197, 9.108, 6.238], [4.786, 6.344, 8.571], [2.587, 8.763, 3.885], [8.56, 0.071, 0.998], [7.569, 2.356, 3.245], [4.544, 1.76, 4.771], [0.72, 5.488, 7.38], [2.588, 1.199, 1.465]]}}, "structure_relaxed_by_dft": {"cubic_cell_side_angstrom": 10.747, "positions_angstrom": {"Al": [[2.108, 8.115, 7.125], [9.534, 4.74, 4.56]], "O": [[6.856, 9.95, 7.147], [1.956, 10.229, 2.422], [4.732, 8.638, 8.337], [4.294, 10.315, 4.862], [8.332, 7.659, 6.072], [2.753, 6.57, 7.664], [9.193, 3.107, 0.145], [0.584, 1.896, 8.103], [0.147, 1.496, 5.29], [6.806, 0.866, 1.92], [3.304, 8.165, 5.815], [1.273, 2.592, 0.594], [8.072, 8.431, 9.307], [4.34, 8.598, 2.658], [2.39, 6.591, 4.224], [9.666, 6.173, 8.358], [9.364, 1.435, 2.369], [9.962, 6.372, 4.032], [8.879, 3.904, 3.091], [5.133, 5.665, 4.246], [8.443, 5.806, 0.347], [2.214, 4.575, 6.201], [7.898, 4.892, 5.456], [5.777, 2.368, 6.433], [0.558, 4.267, 3.575], [8.34, 2.214, 5.158], [9.156, 10.067, 4.301], [0.525, 5.039, 1.083], [3.359, 3.358, 4.037], [6.527, 3.425, 1.338], [5.844, 3.133, 3.841], [2.054, 9.709, 7.832], [4.569, 0.594, 8.441], [8.35, 3.766, 8.528], [4.706, 4.689, 7.377], [7.632, 6.901, 3.037], [0.509, 7.477, 6.826], [4.343, 0.957, 2.821], [2.966, 1.877, 6.237], [6.607, 0.617, 4.466], [0.164, 8.072, 9.804], [9.626, 0.369, 10.11], [6.952, 0.377, 10.259], [9.913, 10.055, 7.011], [6.409, 5.868, 9.587], [1.686, 0.048, 10.615], [1.212, 1.871, 3.006], [3.886, 2.961, 1.106], [10.171, 9.855, 1.834], [0.523, 8.468, 3.731], [6.313, 8.683, 4.598], [10.257, 7.367, 1.508], [3.663, 5.866, 10.173], [5.868, 2.911, 9.494], [7.631, 9.099, 1.828], [0.966, 5.01, 9.342], [5.473, 6.99, 6.488], [4.187, 0.298, 0.36], [3.006, 3.111, 9.27], [3.028, 5.345, 1.873], [2.877, 8.459, 10.446], [10.462, 4.246, 6.035], [2.048, 7.706, 1.878], [5.626, 8.298, 0.062], [8.422, 1.499, 7.525], [1.599, 10.197, 5.091], [5.558, 6.043, 1.565]], "Zr": [[5.576, 1.762, 0.399], [3.696, 5.897, 5.666], [9.379, 8.086, 7.664], [10.286, 6.231, 10.361], [3.872, 7.238, 1.035], [8.217, 0.221, 5.916], [0.96, 9.002, 0.674], [3.259, 10.15, 9.469], [1.491, 3.098, 4.993], [7.56, 3.269, 6.707], [4.264, 2.586, 7.928], [9.648, 2.048, 9.094], [0.916, 6.228, 2.843], [0.271, 0.095, 3.635], [6.465, 9.526, 9.202], [7.373, 4.219, 10.249], [5.718, 10.074, 3.09], [7.089, 7.19, 0.987], [6.907, 6.644, 4.928], [9.306, 8.229, 3.218], [2.384, 4.28, 0.021], [4.755, 4.35, 2.56], [10.516, 3.147, 1.882], [0.906, 0.39, 6.833], [5.183, 9.107, 6.237], [4.776, 6.339, 8.557], [2.587, 8.762, 3.884], [8.558, 0.076, 0.991], [7.566, 2.352, 3.243], [4.547, 1.745, 4.757], [0.717, 5.476, 7.386], [2.589, 1.199, 1.463]]}}, "run_times": ["melt and quench on the learned potential PET-MAD-S 1.6 (with VASP's single points, to correct its pressure), 6 runs (101 atoms): 6,839 to 9,248 s each on 4 vCPUs (AMD EPYC).", "r²SCAN+rVV10 relaxation in VASP, 6 runs (101 atoms): 237 to 655 s each on 16 vCPUs (AMD EPYC, Intel Xeon).", "r²SCAN response to a field in VASP, 4 runs (101 atoms): 1,654 to 2,679 s each on 16 vCPUs (AMD EPYC).", "r²SCAN+rVV10 force constants in VASP, 4 runs (101 atoms): 460 to 830 s each on 16 vCPUs (AMD EPYC, Intel Xeon).", "r²SCAN+rVV10 elastic constants in VASP, 6 runs (101 atoms): 687 to 1,249 s each on 16 vCPUs (AMD EPYC, Intel Xeon).", "HSE06 levels in VASP, 4 runs (101 atoms): 186 to 289 s each on 16 vCPUs (AMD EPYC, Intel Xeon).", "r²SCAN optical spectrum in VASP, 4 runs (101 atoms): 862 to 1,327 s each on 16 vCPUs (AMD EPYC)."]}